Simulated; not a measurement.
{"formula": "Sr3Al2TiO9", "space_group": "P-3m1", "property": "band gap", "method": {"name": "HSE06, without phonons or spin–orbit coupling", "program": "dft", "known_error": "In our tests HSE06 and r²SCAN disagreed on which magnets are half-metals, as on Co₂MnSi and Co₂FeSi, and we have no test of one spin's gap against measurement."}, "notes": ["HSE06 exaggerates a metal's splitting of the spins, and can make a half-metal of one that really has no such gap, or no moments.", "The calculation keeps the crystal's symmetry, so it could miss a gap that needs orbitals or charges to order, or atoms to pair.", "The remaining notes are on the crystal's structure and ground state.", "r²SCAN can give a metal moments that are too large, or that the real one lacks, and can choose the wrong order."], "caution": "The crystal's structure or ground state is in some doubt; see the notes after the results.", "values": {"band_gap_eV": 0.0, "gap_of_one_spin_eV": 5.21, "sizes_of_the_largest_moments_within_atomic_spheres_μB": {"O": 0.34}}, "structure": {"cell": {"a": 5.424, "c": 6.646}, "sites": [["Sr", "1a", 0, 0, 0], ["Sr", "2d", "1/3", "2/3", 0.3325], ["Al", "2d", "1/3", "2/3", 0.8362], ["Ti", "1b", 0, 0, 0.5], ["O", "3e", 0.5, 0, 0], ["O", "6i", 0.1691, 0.8309, 0.6701]], "relaxed_in": "r²SCAN", "starting_structure": "a calculated one from the Alexandria database"}, "ground_state": {"method": "r²SCAN", "program": "dft", "energy_above_hull_meV_per_atom": 59, "band_gap_eV": 0.0, "magnetic_order": "ferromagnetic", "kind_of_order_is_decided_in_this_method": false}, "notes_on_the_results": {"notes": ["It is a half-metal in HSE06: the majority spin has a gap of 5.21 eV, with the Fermi level about 0.4 eV above the gap's lower edge.", "In r²SCAN it isn't a half-metal.", "The remaining notes are on the crystal's structure and ground state.", "The magnetic order is undecided, since the lowest states are too close to rank with confidence.", "The ground state's Fermi level lies about 0.7 eV below a gap of about 3.1 eV, with 2 holes between them for every 15 atoms. The crystal's carriers and moments are those of holes in its anions' p bands. A functional without exact exchange spreads such holes too far, and so can a hybrid on the same symmetric structure. A real crystal would probably trap them, on single anions or in bonds between two, and not be a magnetic metal."]}, "run_times": {"this_property": ["HSE06 single point with band energies (15 atoms, 100 k-points, bands at 6 k-points, spin-polarised): 3.2 min on 16 vCPUs (AMD EPYC).", "PBEsol+U single point (15 atoms, 18 k-points, spin-polarised): 7 s on 4 vCPUs (AMD EPYC).", "HSE06 single point (15 atoms, 100 k-points, spin-polarised): 2.7 min on 16 vCPUs (AMD EPYC).", "Together these used 94 vCPU-minutes."]}}